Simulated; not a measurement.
{"formula": "CuIn3Se5", "space_group": "P1", "property": "large polarons", "method": {"name": "r²SCAN+rVV10, by Fröhlich's model and Feynman's solution of it, from the band masses, the Born charges and the vibrations at Γ, with the response to a field in r²SCAN", "program": "dft", "known_error": "In our tests on six simple semiconductors and halides, the electrons' coupling lay within 20% of the value that follows from measurements in five (listed by Devreese, arXiv:cond-mat/0004497) and was half of it in CuCl (whose measured phonon we took from memory), and holes, edges of d or f bands and compounds of Pb, Bi or Po weren't tested."}, "notes": ["Spin–orbit coupling is left out. Where an edge is made of the levels of In or Se, other than s levels, it can change that carrier's mass severalfold, and the other values change with the mass.", "Masses are in electron masses, at the polar phonons' energy from each band edge, and α is the Fröhlich coupling. The model leaves out short-range forces, which can trap a carrier whatever its α.", "The remaining notes are on the crystal's structure and ground state.", "r²SCAN+rVV10 puts Cu's and Ag's filled d levels too high, so such a compound's gap is typically 0.6 to 1.1 eV too narrow, and can close."], "caution": "Some of these results are doubtful; see the notes after them.", "structure": {"cell": {"a": 5.736, "b": 7.06, "c": 7.08, "alpha": 80.2, "beta": 66.19, "gamma": 66.24}, "sites": [["Cu", "1a", 0, 0, 0], ["In", "1a", 0.4312, 0.3665, 0.8015], ["In", "1a", 0.6547, 0.5809, 0.1975], ["In", "1a", 0.8395, 0.8003, 0.5813], ["Se", "1a", 0.0921, 0.2536, 0.1195], ["Se", "1a", 0.2747, 0.4571, 0.484], ["Se", "1a", 0.4509, 0.7052, 0.9007], ["Se", "1a", 0.6509, 0.9188, 0.2889], ["Se", "1a", 0.9229, 0.0933, 0.683]], "relaxed_in": "r²SCAN+rVV10", "starting_structure": "a calculated one from the Materials Project"}, "values": {"electron_frohlich_coupling": 0.253, "electron_polaron_binding_meV": 5.8, "electron_polaron_mass_m_e": 0.1, "hole_frohlich_coupling": 0.641, "hole_polaron_binding_meV": 15, "hole_polaron_mass_m_e": 0.63, "mean_longitudinal_polar_phonon_meV": 23}, "ground_state": {"method": "r²SCAN+rVV10", "program": "dft", "energy_above_hull_meV_per_atom": 4, "magnetic_order": "none"}, "notes_on_the_results": {"notes": ["ε∞ is 8.56 and ε₀ is 11.8, and 1/ε∞ − 1/ε₀, as a mean over directions, is 0.0324. The longitudinal polar modes that screen most lie between 10 and 30 meV. One mean stands for them only roughly.", "Electrons, at Γ: the conductivity mass is 0.10, and α uses ⟨√m⟩² = 0.097. Summed over the polar modes, α is 0.25, and with a mean phonon of 23 meV the length √(ħ/2mω) is 41.6 Å. The polaron is bound by 5.8 meV, and its mass is 0.10.", "Holes, at Γ: the conductivity mass is 0.53, and α uses ⟨√m⟩² = 0.66. Summed over the polar modes, α is 0.64, and with a mean phonon of 23 meV the length √(ħ/2mω) is 15.9 Å. The polaron is bound by 14.9 meV, and its mass is 0.63. With the band's anisotropy, the coupling adds to the polaron's mass, to first order, as α = 1.00 would in a round band. By direction and band, the masses run from about 0.11 to 3.9 or more, so one mass stands for them only roughly.", "Each band within 0.12 eV of an edge is calculated out to 0.4 Å⁻¹ from it, and interpolated smoothly between the calculated directions. The conductivity mass is from the carriers' mean squared speed in those bands, by Boltzmann's weights. Their kT is set to two fifths of the phonons' energy, so that a parabolic band's current would be carried at that energy.", "For the coupling and the range of masses, a band is taken as a parabola in each direction, which understates α and the polaron's mass where it flattens further out. Where it doesn't reach the phonons' energy, the parabola is fitted where it comes nearest to that, and is rough. In the coupling, a split-off band counts by its Boltzmann factor at 300 K, or is left out if it's over 0.04 eV away and flat in some direction. A polaron's mass is the conductivity mass times the factor that Feynman's whole solution gives for the ellipsoid that best fits its band.", "With so narrow a calculated gap, ε∞ and a light band's mass can be far off, and the polarons' values with them."]}, "run_times": {"this_property": ["r²SCAN+rVV10 finite-difference Γ-point phonons with their ground state (9 atoms, 210 k-points): 21 s on one H100 GPU.", "r²SCAN DFPT permittivity and Born charges with their ground state (9 atoms, 210 k-points, further k-points of its own for the field's response): 11 s on one H100 GPU.", "r²SCAN+rVV10 single point with band energies (9 atoms, 120 k-points, bands at 189 k-points): 46 s on 16 vCPUs (Intel Xeon).", "Together these used 12 vCPU-minutes and 32 s of an H100."]}}